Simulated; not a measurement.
{"formula": "ScHfCoZn", "space_group": "P4mm", "property": "magnetic ground state among collinear orders", "method": {"name": "r²SCAN", "program": "dft", "known_error": "On metals of V to Ni other than oxides and halides in our tests, it told rightly whether a magnet has a net moment or is an antiferromagnet in 82 of 96, made strong magnets' net moments 14% too large on average, and gave moments to 13 of 22 that have no magnetic order. Its competing phases and elements may have used any of our builds. Put on one zero, their energies agreed within 0.13 meV per atom in nine of ten, but about one magnetic run in fifty ended in another state."}, "notes": ["The moments are spins alone, and a site's is that within a sphere whose radius is about 0.4 of its atom's shortest bond.", "The values with spin–orbit coupling rest on a further run, with no atom moved and the spins started along c. All the others leave it out.", "r²SCAN puts the magnetic metals Cr, Fe and Co too low in energy beside many of their compounds, so one that has been made can seem unstable, most of all where that element is among its competing phases.", "Plain r²SCAN's moments in the antiferromagnetic metals that we tested were about right where the measured ones are large, but 1 to 2 μB too high where those are about 2 μB or less. Plain r²SCAN also gives moments, small or large, to many metals that have no magnetic order."], "caution": "Some of these results are doubtful; see the notes after them.", "structure": {"cell": {"a": 3.208, "c": 6.611}, "sites": [["Sc", "1a", 0, 0, 0], ["Hf", "1a", 0, 0, 0.4708], ["Co", "1b", 0.5, 0.5, 0.2485], ["Zn", "1b", 0.5, 0.5, 0.733]], "relaxed_in": "r²SCAN", "starting_structure": "a calculated one from the Alexandria database"}, "values": {"magnetic_order": "antiferromagnetic", "kind_of_order_is_decided_in_this_method": true, "net_moment_μB_per_formula_unit": 0.0, "site_moments_μB": {"Sc": [0.13, -0.13], "Co": [1.43, -1.43]}, "with_spin_orbit": {"sizes_of_spin_moments_μB": {"Co": 1.42}}, "without_it_on_the_same_k_points": {"sizes_of_spin_moments_μB": {"Co": 1.43}}, "list_of_orders": [{"order": "the ground state's order (spins opposed in none of the Co–Co pairs at 3.22 Å, none at 4.56 Å and all at 6.56 Å)", "energy_meV_per_magnetic_atom": -10.4}, {"order": "spins opposed in none of the Co–Co pairs at 3.22 Å, none at 4.56 Å and half at 6.56 Å", "energy_meV_per_magnetic_atom": -8.9}, {"order": "parallel spins", "energy_meV_per_magnetic_atom": 0}, {"order": "spins opposed in half of the Co–Co pairs at 3.22 Å, all at 4.56 Å and all at 6.56 Å", "energy_meV_per_magnetic_atom": 59}, {"order": "spins opposed in all of the Co–Co pairs at 3.22 Å, none at 4.56 Å and all at 6.56 Å", "energy_meV_per_magnetic_atom": 121}]}, "ground_state": {"method": "r²SCAN", "program": "dft", "energy_above_hull_meV_per_atom": 60}, "notes_on_the_results": {"notes": ["By their coarse meshes of k-points, the list's energies can be several meV off.", "Spins are parallel out to 6.42 Å, and opposed in all of the Co–Co pairs at 6.61 Å and in none at 7.17 Å. The spins form alternating (001) layers, 6.6 Å apart.", "This is the lowest state found from nine collinear starts. The list's distances and energies, per Co, are from rougher runs with fewer k-points, on the structure relaxed from parallel spins. With the two compared states relaxed and with the full k-points, this state lies 11.2 meV per Co below parallel spins. The list leaves out further states, from +78 up."]}}